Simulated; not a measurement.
{"formula": "Y3ScS6", "space_group": "R-3", "property": "lattice thermal conductivity", "of": {"temperature_K": 600}, "method": {"name": "the phonons' Boltzmann equation with three-phonon, four-phonon and isotope scattering, and wave-like tunnelling between branches, on forces from r²SCAN", "program": "The DFT code, phono3py 4.13 and FourPhonon 1.3, with our own scripts for the force constants", "known_error": "In our test of r²SCAN near 300 K on 44 crystals that are bonded in three dimensions, it lay typically 13% above single crystals' measured values and 50% above polycrystals', and one in ten was off by a factor of 2."}, "notes": ["Y and Sc are ordered here on sites with like surroundings, over which a real sample may mix them at random. The conductivity is the ordered model's. Scattering by disorder is left out, so the disordered alloy's may be several times lower, above all where it mixes unlike masses.", "The conductivity is a mean over directions, for the perfect lattice as it is at 0 K, whether or not that survives to this temperature.", "The force constants were fitted to the forces in 70 randomly displaced supercells, with Born charges found by perturbation theory with r²SCAN.", "The strongest bonds set the cubic forces' share, which says little of a loosely held atom.", "The carriers' medians are weighted by the heat that each mode carries, and that of the free path needn't be the product of the other two. These medians follow whichever modes still carry the heat, so more scattering can raise them.", "Branches are counted from the lowest at each wavevector.", "The phonons' mesh has 375 wavevectors, and a listed mode's share of the heat is that of all its equivalent wavevectors together. The modes nearest Γ also stand for the longer waves that the mesh misses, so their shares, and those of the lowest frequencies, depend on the mesh.", "Tunnelling between branches is in the conductivity, and is left out of the shares of the heat and of the medians.", "An element's sites are numbered in the order in which the structure lists them.", "Wavevectors q are in the reciprocal axes of the conventional cell.", "The remaining notes are on the crystal's structure and ground state.", "The gap in r²SCAN is typically 20 to 30% too narrow, by our tests."], "caution": "The crystal's structure or ground state is in some doubt; see the notes after the results.", "structure": {"cell": {"a": 11.283, "c": 13.362}, "sites": [["Y", "18f", 0.0504, 0.2712, 0.2008], ["Sc", "3a", 0, 0, 0], ["Sc", "3b", 0, 0, 0.5], ["S", "18f", 0.0208, 0.2049, 0.398], ["S", "18f", 0.0309, 0.1912, 0.882]], "relaxed_in": "r²SCAN", "starting_structure": "a calculated one from the Alexandria database"}, "values": {"conductivity_W_per_m_K": 2.6, "conductivity_by_axis_W_per_m_K": {"a": 2.7, "b": 2.7, "c": 2.3}, "isotopically_pure_conductivity_W_per_m_K": 2.6, "conductivity_in_100_nm_grains_W_per_m_K": 1.8, "conductivity_by_axis_within_one_100_nm_grain_W_per_m_K": {"a": 1.9, "b": 1.9, "c": 1.6}, "frequency_below_which_heat_is_carried_in_100_nm_grains_cm-1": {"50%": 52, "90%": 136}, "percent_of_heat_by_the_lowest_three_branches_in_100_nm_grains": 68, "lattice_thermal_diffusivity_mm2_per_s": 1.6, "isochoric_heat_capacity_MJ_per_m3_K": 1.65, "heat_carriers": {"median_free_path_nm": 43, "median_speed_km_per_s": 2.7, "median_lifetime_ps": 12, "percent_of_heat_capacity_that_carries_half_the_heat": 0.52}, "frequency_below_which_heat_is_carried_cm-1": {"50%": 46, "90%": 113}, "percent_of_heat_by_frequency_cm-1": {"0 to 20": 7, "20 to 40": 38, "40 to 60": 26, "60 to 80": 12, "80 to 100": 5, "100 to 120": 3, "120 to 140": 3, "140 to 160": 2, "over 160": 4}, "percent_of_heat_by_branch": {"1": 20, "2": 34, "3": 24, "4": 3, "5": 1, "6": 2, "7 to 60": 15}, "modes_that_carry_the_most_heat": [{"branch": 2, "at": "q = (1/5, 0, 0)", "equivalent_wavevectors": 6, "frequency_cm-1": 22, "speed_km_per_s": 3.1, "lifetime_ps": 69, "percent_of_heat": 8.2}, {"branch": 3, "at": "q = (1/5, 0, 0)", "equivalent_wavevectors": 6, "frequency_cm-1": 39, "speed_km_per_s": 5.5, "lifetime_ps": 20, "percent_of_heat": 7.5}, {"branch": 3, "at": "q = (0, 1/5, 1/5)", "equivalent_wavevectors": 6, "frequency_cm-1": 48, "speed_km_per_s": 5.5, "lifetime_ps": 15, "percent_of_heat": 4.4}, {"branch": 3, "at": "q = (1/5, 0, 1/5)", "equivalent_wavevectors": 6, "frequency_cm-1": 47, "speed_km_per_s": 5.3, "lifetime_ps": 12, "percent_of_heat": 3.3}, {"branch": 2, "at": "q = (1/5, 0, 1/5)", "equivalent_wavevectors": 6, "frequency_cm-1": 26, "speed_km_per_s": 3.1, "lifetime_ps": 33, "percent_of_heat": 3.0}, {"branch": 1, "at": "q = (1/5, 0, 0)", "equivalent_wavevectors": 6, "frequency_cm-1": 18, "speed_km_per_s": 2.6, "lifetime_ps": 32, "percent_of_heat": 2.7}, {"branch": 1, "at": "q = (0, 0, 1/5)", "equivalent_wavevectors": 2, "frequency_cm-1": 14, "speed_km_per_s": 2.8, "lifetime_ps": 95, "percent_of_heat": 2.1}, {"branch": 2, "at": "q = (0, 0, 1/5)", "equivalent_wavevectors": 2, "frequency_cm-1": 14, "speed_km_per_s": 2.8, "lifetime_ps": 95, "percent_of_heat": 2.1}], "heat_capacity_weighted_anharmonic_linewidth_percent_of_frequency": 3.0, "cubic_forces_at_classical_thermal_displacements_percent_of_harmonic": 25, "four_phonon_percent_of_heat_carrying_phonons_scattering": 9, "tunnelling_percent_of_conductivity": 15}, "ground_state": {"method": "r²SCAN", "program": "dft", "energy_above_hull_meV_per_atom": 19, "magnetic_order": "none"}, "notes_on_the_results": {"notes": ["The conductivity would be 8% higher without four-phonon scattering, and unchanged in the relaxation-time approximation.", "Our own correction for the longest sound waves, which phono3py's mesh samples poorly, gives 14% of the conductivity.", "The grains' walls are taken to scatter every phonon. The conductivity in grains includes 0.39 W/(m K) of tunnelling, which was calculated again with the walls' scattering added to the modes' widths. The values by axis within one grain include tunnelling.", "Tunnelling isn't calculated again for the mean values without four-phonon scattering and with one isotope of each element, but is held at 0.39 W/(m K).", "By the fitted force constants, the lowest optical mode at Γ is 73 cm⁻¹, with 59% of its kinetic energy on Y and 36% on S (23% on S2 and 13% on S1); and the lowest mode of the waves that double the cell, at q = (1/2, 0, 1/2), is 52 cm⁻¹, with 57% of its kinetic energy on Y and 35% on S (25% on S1). A mode can be low because its atoms are heavy, so these shares needn't show which atom is held most loosely.", "A separate calculation of its harmonic spectrum, by frozen waves, found no imaginary mode at its own wavevectors.", "The remaining notes are on the crystal's structure and ground state.", "Another structure of this formula, one built by analogy with a form of Er₃ScS₆, in space group P2_1/m, lies 7 meV per atom below the crystal."]}, "run_times": {"this_property": ["Drawing of randomly displaced supercells: 2 s on 4 vCPUs (Intel Xeon).", "r²SCAN single point, 74 runs: from 6 s (60 atoms, 4 k-points) to 65 s (100 atoms, 2×2×2 k-mesh) on 16 vCPUs, summing to 26 min.", "r²SCAN DFPT permittivity and Born charges with their ground state (20 atoms, 32 k-points, further k-points of its own for the field's response): 42 s on 16 vCPUs (Intel Xeon).", "phono3py and FourPhonon, phonon Boltzmann transport with three-phonon scattering and randomly sampled four-phonon processes, after a fit of force constants to given forces (20 atoms, 375 three-phonon q-points): 4.2 min on 16 vCPUs (AMD EPYC).", "Together these used 8.3 vCPU-hours."]}}